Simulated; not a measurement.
{"formula": "Cr2GeS4", "space_group": "Fd-3m", "property": "band gap", "method": {"name": "HSE06, without phonons or spin–orbit coupling", "program": "dft", "known_error": "In our tests on 44 magnetic insulators of 3d metals, HSE06 missed the measured gap, mostly an edge of absorption, by 0.7 eV on average, and was usually too wide."}, "notes": ["The least direct gap is taken within one spin.", "HSE06's band edges were sought on its k-mesh, at points where the ground state's bands lie at or near their edges, and where its own levels pointed to a narrower gap. So a place that symmetry doesn't fix is usually taken from those bands, and is only rough.", "HSE06 can open a false gap in a magnetic chalcogenide, pnictide or intermetallic compound of V, Cr, Fe, Co or Ni that is really a metal, or make a real gap far too wide: in one of our tests three times the measured one.", "Coordinates of k are in the reciprocal axes of the conventional cell.", "The remaining notes are on the crystal's structure and ground state.", "Without a U, r²SCAN can turn an insulating sulfide or selenide with moments into a metal, as r²SCAN did GaV₄S₈ in our tests, though most such metals had no gap in HSE06 either.", "r²SCAN can give a metal moments that are too large, or that the real one lacks, and can choose the wrong order."], "values": {"band_gap_eV": 0.11, "gap_type": "indirect", "valence_top_at": "near k = (0.58, 0.53, 0.08)", "conduction_bottom_at": "X", "least_direct_gap_eV": 0.42, "least_direct_gap_at": "near k = (0.76, 0.5, 0.02)"}, "structure": {"origin_choice": 2, "cell": {"a": 10.28}, "sites": [["Cr", "16c", 0, 0, 0], ["Ge", "8b", 0.375, 0.375, 0.375], ["S", "32e", 0.2356, 0.2356, 0.2356]], "relaxed_in": "r²SCAN", "starting_structure": "a calculated one from the Open Quantum Materials Database"}, "ground_state": {"method": "r²SCAN", "program": "dft", "energy_above_hull_meV_per_atom": 86, "band_gap_eV": 0.0, "magnetic_order": "ferromagnetic"}, "notes_on_the_results": {"notes": ["Both edges belong to the majority spin."]}, "run_times": {"this_property": ["HSE06 single point with band energies, 4 runs (14 atoms, 4×4×4 k-mesh, spin-polarised): from 72 s (bands at 3 k-points) to 1.8 min (bands at 15 k-points) on 16 vCPUs (AMD EPYC), summing to 6.3 min.", "PBEsol+U single point, 6 runs (14 atoms, 2×2×2 k-mesh, spin-polarised): 7 to 15 s each on 4 vCPUs (AMD EPYC), summing to 69 s.", "PBEsol+U search for the lowest filling of the orbitals (14 atoms, 2×2×2 k-mesh, spin-polarised, light settings): 6 s on 4 vCPUs (AMD EPYC).", "HSE06 single point with band energies (14 atoms, 4×4×4 k-mesh, bands at 3 k-points, spin-polarised): 1.9 min on 32 vCPUs (AMD EPYC).", "Together these used 2.8 vCPU-hours."]}}